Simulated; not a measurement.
{"formula": "Pt7InB2", "space_group": "C222", "property": "electric field gradients and quadrupole couplings", "method": {"name": "r²SCAN", "program": "dft", "known_error": "These runs use's own PAW data, which differ from the ground state's."}, "notes": ["The gradients are for atoms at rest. Vzz is the tensor's principal value of largest size. A coupling is the size of eQVzz/h, for the isotope's tabulated quadrupole moment Q (Stone, IAEA, INDC(NDS)-0833, 2021). A site's number counts its element's sites in the structure's order.", "Spin–orbit coupling is left out, which can move the gradients at and beside Pt and In. In our tests it moved some heavy elements' by next to nothing, and Bi's in Bi₂Se₃ by over half."], "caution": "Some of these results are doubtful; see the notes after them.", "structure": {"cell": {"a": 3.951, "b": 18.624, "c": 3.921}, "sites": [["Pt", "2a", 0, 0, 0], ["Pt", "4g", 0, 0.3854, 0], ["Pt", "4h", 0, 0.1144, 0.5], ["Pt", "4k", 0.25, 0.25, 0.7419], ["In", "2c", 0.5, 0, 0.5], ["B", "4g", 0, 0.1649, 0]], "relaxed_in": "r²SCAN", "starting_structure": "a guess, made by putting other elements into another crystal's structure, and relaxing or resizing it with learned potentials"}, "values": {"sites": {"Pt1": {"Vzz_1e21_V_per_m2": -11.8, "asymmetry": 0.07, "Vzz_axis": "along b (towards a neighbouring B)"}, "Pt2": {"Vzz_1e21_V_per_m2": -8.95, "asymmetry": 0.63, "Vzz_axis": "at 27° to its shortest bond (to B)"}, "Pt3": {"Vzz_1e21_V_per_m2": -9.39, "asymmetry": 0.38, "Vzz_axis": "at 27° to its shortest bond (to B)"}, "Pt4": {"Vzz_1e21_V_per_m2": -7.54, "asymmetry": 0.5, "Vzz_axis": "at 30° to its shortest bond (to B)"}, "In": {"Vzz_1e21_V_per_m2": 1.56, "asymmetry": 0.14, "isotope": "115In", "quadrupole_coupling_size_MHz": 29.2, "highest_NQR_line_MHz": 4.86}, "B": {"Vzz_1e21_V_per_m2": 0.4, "asymmetry": 0.93, "isotope": "11B", "quadrupole_coupling_size_MHz": 0.39, "highest_NQR_line_MHz": 0.221}}}, "ground_state": {"method": "r²SCAN", "program": "dft", "energy_above_hull_meV_per_atom": 0, "magnetic_order": "none"}, "notes_on_the_results": {"notes": ["By Löwdin's projections in the DFT code, Pt1's d orbitals hold 9.14 electrons, and dxy + dx²−y² − (dxz + dyz)/2 − dz² is +0.02, with z along the axis of Vzz; Pt2's d orbitals hold 8.91 electrons, and dxy + dx²−y² − (dxz + dyz)/2 − dz² is +0.22, with z along the axis of Vzz; Pt3's d orbitals hold 8.91 electrons, and dxy + dx²−y² − (dxz + dyz)/2 − dz² is +0.23, with z along the axis of Vzz. These counts move charge from anions to cations, so they compare only between sites with like neighbours, and to about 0.03 electron. A positive imbalance makes Vzz more positive, but uneven p orbitals, which aren't counted, often outweigh it.", "The gradient at Pt1, Pt2, Pt3 and Pt4 is what is left of large parts that cancel.", "At In and B, a coarser mesh of k-points may change the gradient by up to a quarter, or by 0.04 × 10²¹ V/m² where it is small.", "We haven't compared a gradient at Pt1, Pt2, Pt3 and Pt4 with measurement, so the known error doesn't cover it.", "Where the asymmetry is near 1, Vzz's sign and axis say little."]}, "run_times": {"this_property": ["r²SCAN single point with electric field gradients (10 atoms, 2,700 k-points): 2.6 min on 4 vCPUs (Intel Xeon).", "r²SCAN single point with electric field gradients on a coarser k-mesh as a check (10 atoms, 1,404 k-points): 76 s on 4 vCPUs (Intel Xeon).", "r²SCAN single point (10 atoms, 640 k-points): 60 s on 4 vCPUs (AMD EPYC).", "Together these used 20 vCPU-minutes."]}}